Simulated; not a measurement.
{"formula": "Ag2SO4", "space_group": "Fddd", "property": "surface energy and band edges", "of": {"face": "(0 1 0)", "termination": "2 O, with Ag at 0.31 Å beneath it as cut"}, "method": {"name": "r²SCAN on a slab, with HSE06 for the band edges that are marked so", "program": "dft", "known_error": "In our tests on ten faces, ionisation energies were on average 0.4 eV off in HSE06 and 0.8 in r²SCAN, and up to 1.1 and 1.7 too low (MgO), and seven faces' affinities 0.3 and 0.4 eV off on average, and up to 0.9 and 1.2; the surface energy is untested."}, "notes": ["The cut breaks 11.4 Ag–O (2.49 Å) bonds per nm², besides 11.4 Ag–O (2.71 Å) contacts, for the two new faces together.", "The slab is bare and stoichiometric. A learned potential (PET-OMat) chose its cut and starting positions, from which r²SCAN relaxed it, with its middle held. A reconstruction may have been missed.", "The remaining notes are on the crystal's structure and ground state.", "r²SCAN puts Cu's and Ag's filled d levels too high, so such a compound's gap is typically 0.8 to 1.5 eV too narrow, and can close."], "caution": "The crystal's structure or ground state is in some doubt; see the notes after the results.", "values": {"surface_energy_J_per_m2": 0.39, "ionisation_energy_eV": 6.37, "electron_affinity_eV": 4.68, "ionisation_energy_hse06_eV": 7.22, "electron_affinity_hse06_eV": 4.21, "gap_at_face_eV": 1.69, "tensile_surface_stress_averaged_over_directions_N_per_m": 1.4, "outer_atoms_move_out_from_slab_middle_A": {"O": -0.01}}, "structure": {"origin_choice": 2, "cell": {"a": 5.573, "b": 10.963, "c": 12.541}, "sites": [["Ag", "16f", 0.125, 0.4263, 0.125], ["S", "8a", 0.125, 0.125, 0.125], ["O", "32h", 0.0267, 0.2955, 0.4436]], "relaxed_in": "r²SCAN", "starting_structure": "a measured one from the Crystallography Open Database", "slab": {"atoms": 42, "thickness_A": 16.4, "surface_cell": {"a": 5.57, "b": 6.86, "gamma": 66.0}}}, "ground_state": {"method": "r²SCAN", "program": "dft", "energy_above_hull_meV_per_atom": 0, "magnetic_order": "none"}, "notes_on_the_results": {"notes": ["The remaining notes are on the crystal's structure and ground state.", "Its cell's b ends 7% longer than in the measured structure from which it began, which is beyond the usual error."]}, "run_times": {"this_property": ["The learned potential PET-OMat, first guess at the structure, which DFT may not use (14 atoms): 8 s on 4 vCPUs (Intel Xeon).", "The learned potential PET-OMat, screening and relaxations of candidate slabs, 3 runs (at most 128 atoms): from 86 s (1 face) to 12 min (13 faces) on 16 vCPUs (AMD EPYC), summing to 16 min.", "r²SCAN relaxation in a fixed cell, 6 runs (9 k-points, cell with vacuum): from 12 s (28 atoms, 7 steps) to 49 s (70 atoms, 7 steps) on 16 vCPUs (AMD EPYC), summing to 2.6 min.", "r²SCAN single point, 4 runs (cell with vacuum): from 15 s (42 atoms, 16 k-points) to 35 s (70 atoms, 12 k-points) on 16 vCPUs (AMD EPYC), summing to 92 s.", "r²SCAN single point, 8 runs: from 10 s (14 atoms, 4×4×4 k-mesh) to 39 s (28 atoms, 16 k-points, cell with vacuum) on 4 vCPUs (AMD EPYC), summing to 2.5 min.", "r²SCAN single point with band energies, 3 runs (cell with vacuum): from 37 s (42 atoms, 12 k-points, bands at 29 k-points) to 49 s (70 atoms, 12 k-points, bands at 20 k-points) on 16 vCPUs (AMD EPYC), summing to 2.1 min.", "r²SCAN single point with band energies, 2 runs (14 atoms, bands at 1 k-point): 6 s (45 k-points) and 7 s (4×4×4 k-mesh) on 4 vCPUs (AMD EPYC).", "HSE06 single point with band energies (14 atoms, 4×4×4 k-mesh, bands at 1 k-point): 17 s on 16 vCPUs (AMD EPYC).", "HSE06 single point, 3 runs (cell with vacuum): from 23 s (28 atoms, 6 k-points) to 41 s (42 atoms, 4 k-points) on 16 vCPUs (AMD EPYC), summing to 1.7 min.", "Together these used 6.8 vCPU-hours.", "These runs were for 3 cuts of its faces together."]}}